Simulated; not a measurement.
{"formula": "Co4Cu", "space_group": "I4/m", "property": "electric field gradients and quadrupole couplings", "method": {"name": "r²SCAN", "program": "dft", "known_error": "In our tests on 74 crystals, none a known magnet or with a U, 83 quadrupole couplings lay typically 10% from the measured ones, but small ones can be far off, and in four salts with nearly degenerate d orbitals Fe's Mössbauer splittings were mostly 1.6 to 3 times too large."}, "notes": ["The gradients are for atoms at rest. Vzz is the tensor's principal value of largest size. A coupling is the size of eQVzz/h, for the isotope's tabulated quadrupole moment Q (Stone, IAEA, INDC(NDS)-0833, 2021).", "The gradients are those of the magnetic state, whose order, uneven filling of the orbitals or slight distortion can give a site a gradient or an asymmetry that the structure's symmetry forbids. Where it makes a site's atoms differ, the largest is given. An NQR line leaves out the hyperfine field of that order, which would split it.", "The remaining notes are on the crystal's structure and ground state.", "r²SCAN puts the magnetic metals Cr, Fe and Co too low in energy beside many of their compounds, so one that has been made can seem unstable, most of all where that element is among its competing phases.", "r²SCAN can give a metal moments that are too large, or that the real one lacks, and can choose the wrong order."], "caution": "Some of these results are doubtful; see the notes after them.", "structure": {"cell": {"a": 5.535, "c": 3.562}, "sites": [["Co", "8h", 0.1999, 0.4057, 0], ["Cu", "2a", 0, 0, 0]], "relaxed_in": "r²SCAN", "starting_structure": "a calculated one from the Alexandria database"}, "values": {"sites": {"Co": {"Vzz_1e21_V_per_m2": 1.47, "asymmetry": 0.19, "isotope": "59Co", "quadrupole_coupling_size_MHz": 15.0, "highest_NQR_line_MHz": 3.19}, "Cu": {"Vzz_1e21_V_per_m2": -0.95, "asymmetry": 0.0, "Vzz_axis": "along c", "isotope": "63Cu", "quadrupole_coupling_size_MHz": 5.05, "highest_NQR_line_MHz": 2.53}}}, "ground_state": {"method": "r²SCAN", "program": "dft", "energy_above_hull_meV_per_atom": 90, "magnetic_order": "ferromagnetic"}, "notes_on_the_results": {"notes": ["By Löwdin's projections, Cu's d orbitals hold 9.71 electrons, and dxy + dx²−y² − (dxz + dyz)/2 − dz² is 0.00, with z along the axis of Vzz. These counts move charge from anions to cations, so they compare only between sites with like neighbours, and to about 0.03 electron. A positive imbalance makes Vzz more positive, but uneven p orbitals, which aren't counted, often outweigh it.", "At Co, a coarser mesh of k-points may change the gradient by up to a quarter, or by 0.04 × 10²¹ V/m² where it is small."]}, "run_times": {"this_property": ["r²SCAN single point with electric field gradients, 2 runs (5 atoms, spin-polarised): 59 s (4,000 k-points) and 2.5 min (8,788 k-points) on 16 vCPUs (Intel Xeon).", "r²SCAN single point (5 atoms, 2,048 k-points, spin-polarised): 80 s on 4 vCPUs (Intel Xeon).", "Together these used 62 vCPU-minutes."]}}